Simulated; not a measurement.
{"formula": "K2GeF6", "space_group": "P-3m1", "property": "Bader charges", "method": {"name": "r²SCAN, with Bader's analysis of the density", "program": "our DFT code", "known_error": "In our tests on over 100 crystals, our DFT code's and VASP's mean charges of an element differed by 0.01 e in the median, and by about 0.3 e at most, in perchlorates, where our DFT code's match a calculation with all the electrons."}, "notes": ["A Bader charge is not an oxidation state: in a salt it's usually smaller, and in an alloy it also counts how the atoms share the space.", "Our own script averages the atoms' charges, and gives any maximum of the density on a bond between two like atoms of a non-metal or metalloid to those atoms.", "The remaining notes are on the crystal's structure and ground state.", "The gap of a halide in r²SCAN is typically 25 to 35% too narrow, by our tests."], "values": {"mean_charges_e": {"K": 0.91, "Ge": 2.79, "F": -0.77}, "mean_basin_volumes_Å3": {"K": 18.2, "Ge": 5.4, "F": 14.0}}, "structure": {"cell": {"a": 5.61, "c": 4.614}, "sites": [["K", "2d", "1/3", "2/3", 0.2991], ["Ge", "1a", 0, 0, 0], ["F", "6i", 0.1539, 0.8461, 0.7805]], "relaxed_in": "r²SCAN", "starting_structure": "a measured one from the Crystallography Open Database"}, "ground_state": {"method": "r²SCAN", "program": "our DFT code", "energy_above_hull_meV_per_atom": 0, "magnetic_order": "none"}, "run_times": {"this_property": ["Our DFT code, r²SCAN single point with Bader charges (9 atoms, 384 k-points): 8 s on 4 vCPUs (AMD EPYC)."]}}